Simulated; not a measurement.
{"formula": "MnGe(BO3)2", "space_group": "R-3", "property": "band gap and magnetic moments under pressure", "method": {"name": "r²SCAN+U (U = 1.7 eV on Mn), from cells of slightly less and more volume with the shape and atoms relaxed, at 0 K", "program": "dft", "known_error": "In our tests of r²SCAN on nine mostly stiff crystals without moments, the gap's dE/d ln V was on average 1.0 eV from the measured one and its dE/dP 7 meV per GPa, though a soft crystal's error per GPa can be many times that, and those tests say nothing of a magnet's slopes."}, "notes": ["The remaining notes are on the crystal's structure and ground state.", "In our tests on oxides of divalent Mn or Ni, the gap in r²SCAN with a U was mostly too narrow, by up to 1.8 eV.", "r²SCAN+U can choose the wrong magnetic order, or give one to a crystal that really has none."], "values": {"gap_slope_with_pressure_meV_per_GPa": 10.2, "gap_slope_with_log_volume_eV": -1.63, "least_direct_gap_slope_with_log_volume_eV": -1.63, "log_moment_slope_with_log_volume": 0.03, "hydrostatic_bulk_modulus_GPa": 159}, "structure": {"cell": {"a": 4.635, "c": 14.838}, "sites": [["Mn", "3a", 0, 0, 0], ["Ge", "3b", 0, 0, 0.5], ["B", "6c", 0, 0, 0.2387], ["O", "18f", 0.0218, 0.3873, 0.9081]], "relaxed_in": "r²SCAN+U (U = 1.7 eV on Mn)", "starting_structure": "a calculated one from the Open Quantum Materials Database"}, "ground_state": {"method": "r²SCAN+U", "program": "dft", "energy_above_hull_meV_per_atom": 0, "band_gap_eV": 4.0, "magnetic_order": "antiferromagnetic"}, "notes_on_the_results": {"notes": ["With 2% less and more volume (steps of 0.02 in ln V), and the shape and atoms relaxed, in the same magnetic order, the pressure changes by +3.34 and −3.04 GPa, which is a bulk modulus of 159 GPa. Each 1% of volume changes a by 0.21% and c by 0.58%.", "The r²SCAN+U gap changes by +31 meV when squeezed and by −34 meV when stretched, so dE/d ln V is −1.63 eV and dE/dP is 10.2 meV per GPa.", "The gap stays direct, so the least direct gap has nearly the same slope.", "The integral of the spin density's size, which is 0.50 μB per atom, changes by −0.06% when squeezed and by +0.06% when stretched, so d ln m/d ln V is 0.03."]}, "run_times": {"this_property": ["r²SCAN+U relaxation in a fixed cell, 9 runs (20 atoms, 224 k-points, spin-polarised): from 24 s (1 step) to 47 s (5 steps) on 16 vCPUs (AMD EPYC), summing to 5.5 min.", "r²SCAN+U single point with band energies, 3 runs (20 atoms, 224 k-points, spin-polarised): from 22 s (bands at 99 k-points) to 24 s (bands at 109 k-points) on 16 vCPUs (AMD EPYC), summing to 69 s.", "Together these used 1.8 vCPU-hours."]}}